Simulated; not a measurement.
{"formula": "LaPdIn", "space_group": "Pnma", "property": "optical response and colour of a metal", "method": {"name": "r²SCAN", "program": "dft", "known_error": "In our tests on 21 metals, its reflectance near 633 nm missed the measured one by 4 percentage points in the median, but by 19 to 28 in copper, TiN and AuAl₂, and in an earlier test by 38 in VN."}, "notes": ["The spectrum is that of independent particles, without local fields or spin–orbit coupling. The free electrons' damping isn't calculated, but taken as 0.1 eV. The transitions between bands are smeared by 0.1 eV, and their lifetimes, which would smooth peaks and dips, are left out.", "A reflectance is a flat surface's at normal incidence, and the colour is that of its mirror reflection in daylight. They and ε are means over polarisations. The film is free-standing and has that mean ε, and the sunlight is AM1.5G. The sphere is far smaller than the wavelength, and a value for a range is a mean over photon energy.", "r²SCAN misplaces the f levels of La, so the transitions from or to them are unreliable.", "The lowest plasmon is taken as the first energy at which ε₁ rises through zero with an ε₂ under 2, or under 5 if that zero is sharp. The strongest peak of energy loss can lie far higher. Over 8 eV ε₁ often grazes zero, so the plasmon can be many eV wide, and another zero could have counted. Its energy hasn't been tested against measurement."], "values": {"unscreened_plasma_energy_of_free_electrons_eV": 2.71, "least_unscreened_plasma_energy_over_polarisations_eV": 2.36, "polarisation_of_plasmon_and_onset": "along b", "lowest_plasmon_eV": 11.84, "interband_onset_eV": null, "reflectance_percent": {"450 nm": 49, "550 nm": 53, "633 nm": 54, "650 nm": 55}, "permittivity_at_633_nm": {"ε1": -1.3, "ε2": 19}, "interband_ε2": {"0.5 eV": 44, "0.75 eV": 40, "1 eV": 41, "1.25 eV": 37, "1.5 eV": 29, "2 eV": 19, "3 eV": 11, "5 eV": 7.1}, "plasmonic_quality_−ε1/ε2_at_633_nm": 0.07, "colour_CIELAB": {"L*": 78, "a*": 1, "b*": 4, "C*": 4}, "sunlight_absorbed_by_an_opaque_piece_percent": 43, "daylight_through_a_10_nm_film_percent": 26, "width_of_hyperbolic_range_eV": 0.0, "absorption_of_a_small_sphere_in_water_um2_per_um3": {"400 to 700 nm": 18, "700 to 1350 nm": 4.6}, "mean_interband_ε2_from_800_to_2500_nm": 38}, "structure": {"cell": {"a": 7.363, "b": 4.706, "c": 8.356}, "sites": [["La", "4c", 0.0451, 0.25, 0.1788], ["Pd", "4c", 0.2613, 0.25, 0.8839], ["In", "4c", 0.1421, 0.25, 0.5641]], "relaxed_in": "r²SCAN", "starting_structure": "a calculated one from the Open Quantum Materials Database"}, "ground_state": {"method": "r²SCAN", "program": "dft", "energy_above_hull_meV_per_atom": 12, "magnetic_order": "none"}, "notes_on_the_results": {"notes": ["The free electrons' plasma energy is 2.71 eV (2.7 along a, 3.1 along b and 2.4 along c). The plasmon is given for light polarised along b, where the crystal conducts best. That polarisation's ε₁ first rises through zero at 0.81 eV, but with an ε₂ of 39 that is too damped to count as a plasmon. The lowest zero that is sharp, or has little loss, is the plasmon at 11.84 eV.", "For light polarised along b, the ε₂ of the transitions between bands is already over 1 at 0.3 eV, the lowest energy that is looked at, so no onset is given. A clear window, in which it stays under 1 just above the plasmon, is looked for only where the plasmon lies under 5 eV.", "At 633 nm, by axis, ε is −3.7 + 16i along a, −1.6 + 16i along b and 1.5 + 25i along c. Depending on the polarisation, it reflects 55% along a, 52% along b and 56% along c, a contrast of 5 points by the unrounded values.", "The absorption of a small sphere of it in water has no strong, clear peak between 0.5 and 5 eV, but rises to 74 μm² per μm³ by 5 eV. The sphere's plasmon needs ε₁ near −3.5 and a small ε₂.", "From 2.88 eV to 4.12 eV, ε₁ is negative for one polarisation and positive for another, and that is the widest of several such stretches. But to count as hyperbolic it has to be larger in size than ε₂ in both, and no such range is 0.05 eV wide. Within that stretch it comes nearest at 3.36 eV, where ε is 0.54 + 13i along a, 0.78 + 9.4i along b and −1.1 + 10i along c.", "The remaining notes are on the crystal's structure and ground state.", "The crystal lies 12 meV per atom above another structure of this formula, one from OQMD in space group P-62m."]}, "run_times": {"this_property": ["r²SCAN single point with independent-particle optics (12 atoms, 224 k-points, 112-point k-mesh for the optics, 235 bands, k·p interpolation between the k-points): 2.9 min on 4 vCPUs (Intel Xeon)."]}}